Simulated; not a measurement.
{"formula": "Sc7Te", "space_group": "Cmcm", "property": "surface energy and work function", "of": {"face": "(0 0 1)", "terminations": ["ScTe, with Sc at 1.97 Å beneath it as cut", "Sc, with Sc at 0.69 Å and Sc at 2.45 Å beneath it as cut"]}, "method": {"name": "r²SCAN on a slab", "program": "dft", "known_error": "In our r²SCAN tests on four faces of Fe and Ni, work functions were 0.25 to 1.0 eV too low, and Fe's mean surface energy matched measurement; other magnets' are untested."}, "notes": ["The slab was started in the crystal's magnetic order, and no other was tried at the face.", "The surface stress is rough: in our test on one face of a metal, it went from 0.8 to 1.9 N/m with the mesh and the thickness.", "The cut breaks 19.2 Sc–Sc (3.36 to 3.40 Å) and 14.4 Sc–Te (2.94 to 3.05 Å) bonds per nm², for the two new faces together.", "The slab's two sides differ, so its energy and stress are their means, and any pair of numbers is in the order of the terminations.", "The slab is bare and stoichiometric. A learned potential (PET-OMat) chose its cut and starting positions, from which r²SCAN relaxed it, with its middle held. A reconstruction may have been missed, and no other thickness was tried.", "The values leave out spin–orbit coupling."], "caution": "The crystal's structure or ground state is in some doubt; see the notes after the results.", "values": {"mean_surface_energy_J_per_m2": 1.04, "work_function_eV": [3.24, 3.34], "mean_tensile_surface_stress_averaged_over_directions_N_per_m": 0.7, "outer_atoms_move_out_from_slab_middle_A": [{"Sc": -0.32, "Te": 0.09}, {"Sc": -0.05}]}, "structure": {"cell": {"a": 3.613, "b": 11.558, "c": 18.695}, "sites": [["Sc", "4c", 0, 0.0636, 0.25], ["Sc", "8f", 0, 0.1436, 0.0137], ["Sc", "8f", 0, 0.2539, 0.6447], ["Sc", "8f", 0, 0.4812, 0.1076], ["Te", "4c", 0, 0.3526, 0.25]], "relaxed_in": "r²SCAN", "starting_structure": "a guess, made by putting other elements into another crystal's structure, and relaxing or resizing it with learned potentials", "slab": {"atoms": 32, "thickness_A": 18.7, "surface_cell": {"a": 3.61, "b": 11.56, "gamma": 90.0}}}, "ground_state": {"method": "r²SCAN", "program": "dft", "energy_above_hull_meV_per_atom": 22, "magnetic_order": "antiferromagnetic", "kind_of_order_is_decided_in_this_method": false}, "notes_on_the_results": {"notes": ["Another cut of this face gives 1.1 J/m².", "The remaining notes are on the crystal's structure and ground state.", "The magnetic order is undecided, since the lowest states are too close to rank with confidence. DFT often gives a metal weak moments that the real one lacks, so this one's may not be real."]}, "run_times": {"this_property": ["The learned potential PET-OMat, first guess at the structure, which DFT may not use (32 atoms): 10 s on 4 vCPUs (AMD EPYC).", "The learned potential PET-OMat, screening and relaxations of candidate slabs, 4 runs: from 8 s (at most 120 atoms) to 3.1 min (at most 96 atoms, 7 faces) on 16 vCPUs, summing to 5.3 min.", "r²SCAN relaxation in a fixed cell, 5 runs (spin-polarised, cell with vacuum): from 2.8 min (32 atoms, 20 k-points, 5 steps) to 8.8 min (64 atoms, 10 k-points, 13 steps) on 16 vCPUs (AMD EPYC), summing to 25 min.", "r²SCAN single point, 8 runs (spin-polarised): from 2.5 min (32 atoms, 45 k-points, cell with vacuum) to 12 min (64 atoms, 30 k-points, cell with vacuum) on 16 vCPUs (AMD EPYC), summing to 40 min.", "Together these used 19 vCPU-hours.", "These runs were for 5 cuts of its faces together."]}}